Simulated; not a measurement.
{"series": "CH3CHOH*, on the clean faces of conductors", "what_changes": "the face", "about": "These values are gathered from the members' own records, and the series may have further members that aren't given here. A pair of members is compared in the methods that have both. The methods disagree on it if two put it in opposite orders, each by more than any stated margin, and it's otherwise too close to tell if one is within that margin. Signs are counted likewise. A percentage is null where the mean size is within the margin. Agreement between methods doesn't show that they're right.", "quantities": [{"quantity": "the energy of 2 CH4(g) + H2O(g) → CH3CHOH* + 2.5 H2(g), in eV", "methods_and_checks": ["Plane-wave PAW DFT. rev-vdW-DF2 made the structures and vibrations, from starts that learned potentials proposed, and r²SCAN+rVV10, optB88-vdW and RPBE are single points on those structures. optB88-vdW is close kin to rev-vdW-DF2, so their agreement shows little, and RPBE has no dispersion, so it binds large fragments too weakly. A star marks what is adsorbed. Each fragment is alone in its cell on a clean face, where a film that grows is crowded and rough. Energies are electronic, with no zero-point energy unless they say so. Against 9 binding energies of H, O and small molecules on Ru, Rh and Ir, derived from measurements, the mean absolute error was 0.33 eV (29% of the mean size) in rev-vdW-DF2, 0.49 (43%) in r²SCAN+rVV10, 0.33 (29%) in optB88-vdW and 0.29 (25%) in RPBE. In rev-vdW-DF2, all of them were too strong. RPBE's error is mostly that of NH₃ and two alkanes, which it binds too weakly or not at all. In rev-vdW-DF2, 7 differences between them of over 0.2 eV (0.61 on average) were 25% off, and 100% had the right sign. So rev-vdW-DF2 missed our pass mark (0.2 eV and 25%, with differences under 50% off and 85% right in sign). Trends between faces are barely tested. No measured case had a halogen, a precursor or a large ligand, or was on Mo or a compound."], "members": [{"member": "Co(0001)", "rev-vdW-DF2": 1.67, "r²SCAN+rVV10": 1.75, "optB88-vdW": 1.67, "RPBE": 2.91}, {"member": "Cu(111)", "rev-vdW-DF2": 2.29, "r²SCAN+rVV10": 2.32, "optB88-vdW": 2.23, "RPBE": 3.32}, {"member": "Ir(111)", "rev-vdW-DF2": 1.14, "r²SCAN+rVV10": 1.11, "optB88-vdW": 1.12, "RPBE": 2.34}, {"member": "Mo(110)", "rev-vdW-DF2": 0.98, "r²SCAN+rVV10": 1.03, "optB88-vdW": 0.97, "RPBE": 2.14}, {"member": "Ni(111)", "rev-vdW-DF2": 1.62, "r²SCAN+rVV10": 1.73, "optB88-vdW": 1.56, "RPBE": 2.77}, {"member": "Pt(111)", "rev-vdW-DF2": 1.15, "r²SCAN+rVV10": 1.17, "optB88-vdW": 1.1, "RPBE": 2.23}, {"member": "Rh(111)", "rev-vdW-DF2": 1.3, "r²SCAN+rVV10": 1.3, "optB88-vdW": 1.25, "RPBE": 2.47}, {"member": "Ru(0001)", "rev-vdW-DF2": 1.23, "r²SCAN+rVV10": 1.24, "optB88-vdW": 1.26, "RPBE": 2.47}, {"member": "W(110)", "rev-vdW-DF2": 0.9, "r²SCAN+rVV10": 0.89, "optB88-vdW": 0.92, "RPBE": 2.06}], "agreement": {"margin": 0.05, "all methods but RPBE": {"on_each_member's_sign": {"agree": 9, "disagree": 0}, "on_each_pair's_order": {"agree": 32, "disagree": 0, "too_close_to_tell": 4}}, "all methods": {"on_each_member's_sign": {"agree": 9, "disagree": 0}, "on_each_pair's_order": {"agree": 32, "disagree": 1, "too_close_to_tell": 3}}, "r²SCAN+rVV10 against rev-vdW-DF2": {"on_each_member's_sign": {"agree": 9, "disagree": 0}, "on_each_pair's_order": {"agree": 34, "disagree": 0, "too_close_to_tell": 2}, "mean_difference": 0.0289, "mean_absolute_difference_as_percent_of_the_mean_size": 2.8, "mean_absolute_difference_in_changes_between_members_as_percent_of_their_mean_size": 10.9}, "optB88-vdW against rev-vdW-DF2": {"on_each_member's_sign": {"agree": 9, "disagree": 0}, "on_each_pair's_order": {"agree": 32, "disagree": 0, "too_close_to_tell": 4}, "mean_difference": -0.0222, "mean_absolute_difference_as_percent_of_the_mean_size": 2.4, "mean_absolute_difference_in_changes_between_members_as_percent_of_their_mean_size": 8.5}, "RPBE against rev-vdW-DF2": {"on_each_member's_sign": {"agree": 9, "disagree": 0}, "on_each_pair's_order": {"agree": 33, "disagree": 0, "too_close_to_tell": 3}, "mean_difference": 1.16, "mean_absolute_difference_as_percent_of_the_mean_size": 84.9, "mean_absolute_difference_in_changes_between_members_as_percent_of_their_mean_size": 16.4}}}]}